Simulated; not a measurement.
{"title": "Electromigration barriers: the Al adatom on Al2Ca(111)", "crystal": {"formula": "Al2Ca", "structure": "C15", "space group": "Fd-3m (227)", "r²SCAN conventional cell's edges in Å, and its angles": [7.983, 7.983, 7.983, 90.0, 90.0, 90.0]}, "face": "A bare cut whose top atoms have shifted to the lowest form that was found within its own cell, 0.05 J/m² under the relaxed ideal cut in r²SCAN. The learned potentials PET-MAD and PET-OMat proposed such forms, and DFT relaxed their lowest few. Such a form can have a whole layer shifted, or two atoms exchanged. There was no search for a wider reconstruction or for segregation. It has Ca outermost. The face was chosen before that search, among relaxed ideal cuts. Of this plane's 4 cuts this was the lowest in r²SCAN, at the exact composition. Those cuts are all between whole layers. A face with only part of its top layer wasn't among them, and can be lower.", "method": "Plane-wave PAW DFT, in a periodic slab of 60 atoms, 10.4 Å thick, with its lowest layers held, about 15 Å of vacuum and a dipole correction, at the perfect crystal's lattice at 0 K, with no spin–orbit coupling or zero-point energy. The learned potential PET-MAD proposed the starting structures, and gives none of the values. Structures and vibrations are r²SCAN's, without spin, with 0.25 eV of Gaussian smearing and k-points about 0.19 Å⁻¹ apart. Energies are single points on an interpolated mesh that is twice as fine, extrapolated from 0.15 eV of smearing to none, each with a search for lower electronic and magnetic states at 0.32 Å⁻¹. PBEsol and RPBE take those structures, scaled to their own volumes of the crystal. The smooth cutoff's middle is 360 eV in r²SCAN and 360 eV in the others.", "lab_check": "This method missed its lab check. The main method differed from 11 measured barriers of a metal's own adatom, on faces of Al, Cu, Ir, Rh and W, by 22% on average (9 too high), and gave no value for 1 more. Our limit for passing is 20%. Vacancies, formation energies and compounds' faces are unchecked.", "our_tests": "In r²SCAN, on pure metals, larger slabs moved 47 defects' easiest barriers on average by 5% of their mean size (0.29 eV at most, and 8 by over 10%), their formation energies by 10% (0.22 eV, and 22), and 39 activation energies by 4% (0.28 eV, and 7). Denser k-points moved barriers and activation energies by under 1% on average, and δD's prefactor by up to twofold. Compounds' faces weren't tested so. A search can miss a lower form or route. ", "about": "As this defect travels it carries 1 Al atom with it. A migration barrier is the highest saddle of the lowest route found on which the defect advances without end, over the lowest form that has the same atoms, which needn't lie on that route. How much it carries depends on its number too, so the activation energy adds its formation energy, with atoms taken from or given to the bulk. That is an effective energy at 300 °C, with the chemical potentials that the bulk's single defects set at the exact composition. δD is its number per area in equilibrium, with its vibrations' entropy, times its diffusion coefficient and an atom's volume, on a terrace with no steps or thermal expansion. Neither δD nor the activation energy is given where it forms for under 0.15 eV in this slab, since a face with so cheap a defect wouldn't stay in this form. Rates are from classical harmonic transition-state theory, with the forms in equilibrium with each other, and are poor for barriers under about 0.15 eV. All methods use r²SCAN's vibrations of all the free atoms, in which any mode under 0.8 THz counts as that, but for a saddle's unstable one. Diffusion is that of a walk on the listed hops. A hop with no prefactor of its own takes that of r²SCAN's limiting one, and a form with no vibrations of its own takes the entropy of r²SCAN's lowest. The walk's count of parallel paths can be threefold off. The temperatures stand for a working chip, an accelerated test and the hottest step in making its wiring, at zero pressure. The current's force isn't calculated here. Lengths are in Å, volumes in Å³, charges in e and moments in μB. Bader charges are rough, and are left out where the program found their basins unstable.", "search": {"about": "The potential tried the extra atom's hops, alone and in exchange with a neighbour. The defect could have at most two further misplaced atoms or empty sites, within about 5 Å, and no deeper than 1.6 Å. That width left out its displaced neighbours. A second search, from another seed, went on from the first. It sought no saddle over 7 eV. r²SCAN screened the likely hops by single points, and refined the lowest routes by climbing-image elastic bands.", "on the potential": {"forms": 5, "elastic bands": 26}, "in r²SCAN": {"single points": 6, "relaxations": 2, "elastic bands": 1}}, "effective formation energy of its lowest form, eV": {"r²SCAN": 0.9}, "supercell": [[5.6448, -9.7771, 0.0], [5.6448, 9.7771, 0.0], [0.0, 0.0, 25.0]], "top layers of the clean face, in r²SCAN": {"Al": {"mean Bader charge": -1.44}, "Ca": {"mean Bader charge": 1.24}}, "forms, with energies over each method's lowest": [{"form": 1, "energy, eV": {"r²SCAN": 0.0, "PBEsol": 0.0, "RPBE": 0.0}, "in r²SCAN": {"parts": [{"part": "Al adatom", "height over the top": 1.54, "straight beneath": "Al, 2.5 down", "neighbours": {"Al": "1 at 2.50", "Ca": "3 at 3.41"}, "Bader charge": -0.65}], "structure": {"elements, in order": "Al16Ca8Al21Ca16", "positions": [[5.6448, 3.259, 7.0761], [1.4112, 2.4443, 9.3806], [2.8224, 0.0, 9.3806], [4.2336, 2.4443, 9.3806], [2.8224, -1.6295, 7.0761], [4.2336, 7.3328, 9.3806], [5.6448, 4.8885, 9.3806], [1.4112, -2.4443, 9.3806], [8.4672, -1.6295, 7.0761], [4.2336, -2.4443, 9.3806], [5.6448, -4.8885, 9.3806], [7.056, -2.4443, 9.3806], [5.6448, -6.518, 7.0761], [7.056, 2.4443, 9.3806], [8.4672, 0.0, 9.3806], [4.2336, -7.3328, 9.3806], [2.8224, 1.6295, 6.5], [0.0, 0.0, 7.6522], [5.6448, 6.518, 6.5], [2.8224, 4.8885, 7.6522], [5.6448, -3.259, 6.5], [2.8224, -4.8885, 7.6522], [8.4672, 1.6295, 6.5], [5.6448, 0.0, 7.6522], [2.8223, 1.6414, 11.743], [4.2549, 0.7932, 14.0242], [2.8223, 3.291, 14.0157], [1.3894, 0.7932, 14.0247], [8.4672, 1.6294, 15.9454], [5.6344, 6.512, 11.743], [7.0852, 5.6953, 14.0244], [5.6525, 8.1768, 14.0243], [4.2057, 5.6871, 14.0156], [5.6468, -3.2598, 16.2374], [5.6551, -3.2651, 11.7431], [7.0837, -4.0899, 14.0157], [5.6367, -1.6003, 14.0242], [4.2041, -4.0819, 14.0248], [5.6427, 6.5169, 16.2374], [8.4673, 1.6297, 11.6998], [9.9391, 0.7796, 13.8978], [8.4672, 3.3293, 13.8979], [6.9954, 0.7798, 13.8981], [2.8226, 1.6315, 16.2374], [8.4635, 1.6271, 18.4495], [0.0133, -0.0078, 11.0828], [5.6433, 3.2599, 12.2488], [5.6746, 3.2418, 15.6484], [2.8222, 4.8885, 16.9141], [2.8223, 4.8885, 11.0975], [2.8223, -1.6296, 12.2638], [2.822, -1.6299, 15.6972], [-0.1242, 0.0708, 17.0772], [2.8224, -4.8731, 11.0827], [8.4672, -1.6313, 12.2487], [8.4672, -1.5952, 15.6481], [5.7676, 0.0708, 17.0751], [5.6315, -0.0077, 11.0833], [5.6462, -6.5172, 12.2491], [5.6148, -6.5354, 15.649], [2.8218, -5.0315, 17.0778]]}}}], "hops, with energies likewise": [{"hop": 1, "from form": 1, "to form": 1, "moves": ["Al goes 5.65 Å"], "saddle, eV": {"r²SCAN": 0.7, "PBEsol": 0.58, "RPBE": 0.64}, "r²SCAN Vineyard prefactor from form 1, THz": 4.1}], "directions": {"in any direction": {"the hops in one period of r²SCAN's route, each in some orientation and sense": [1], "limiting hop": {"r²SCAN": 1, "PBEsol": 1, "RPBE": 1}, "migration barrier, eV": {"r²SCAN": 0.7, "PBEsol": 0.58, "RPBE": 0.64, "spread": "0.11 eV, or 18% of their mean size"}, "activation energy, with its formation, eV": {"r²SCAN": 1.59, "PBEsol": 1.7, "RPBE": 1.46, "spread": "0.23 eV, or 15% of their mean size"}, "rates": {"r²SCAN unstable mode, i THz": 2.3, "r²SCAN Vineyard prefactor from form 1, in the fixed cell, THz": 4.1, "log10 of the passages over one such saddle each way, per second, over the number of defects in the lowest form": {"100 °C": {"r²SCAN": 3.2, "PBEsol": 4.8, "RPBE": 4.0, "spread": 1.6}, "300 °C": {"r²SCAN": 6.5, "PBEsol": 7.5, "RPBE": 7.0, "spread": 1.0}, "400 °C": {"r²SCAN": 7.4, "PBEsol": 8.3, "RPBE": 7.8, "spread": 0.9}}}, "log10 of the defect's own diffusion coefficient at 300 °C, in cm²/s": {"r²SCAN": -7.8, "PBEsol": -6.8, "RPBE": -7.3}, "log10 of δD, in cm³/s": {"100 °C": {"r²SCAN": -30.2, "PBEsol": -31.5, "RPBE": -28.5, "spread": 3.0}, "300 °C": {"r²SCAN": -22.7, "PBEsol": -23.6, "RPBE": -21.6, "spread": 2.0}, "400 °C": {"r²SCAN": -20.7, "PBEsol": -21.4, "RPBE": -19.7, "spread": 1.7}}, "limiting saddle, in r²SCAN": {"moving atoms": [{"element": "Al", "off the straight line": 1.34, "neighbours": {"Ca": "1 at 2.94, 1 at 3.22, 2 at 3.51", "Al": "2 at 3.74"}, "Bader charge": -0.96, "moment": 0.78}], "structure": {"elements, in order": "Al16Ca8Al21Ca16", "positions": [[5.6448, 3.259, 7.0761], [1.4112, 2.4443, 9.3806], [2.8224, 0.0, 9.3806], [4.2336, 2.4443, 9.3806], [2.8224, -1.6295, 7.0761], [4.2336, 7.3328, 9.3806], [5.6448, 4.8885, 9.3806], [1.4112, -2.4443, 9.3806], [8.4672, -1.6295, 7.0761], [4.2336, -2.4443, 9.3806], [5.6448, -4.8885, 9.3806], [7.056, -2.4443, 9.3806], [5.6448, -6.518, 7.0761], [7.056, 2.4443, 9.3806], [8.4672, 0.0, 9.3806], [4.2336, -7.3328, 9.3806], [2.8224, 1.6295, 6.5], [0.0, 0.0, 7.6522], [5.6448, 6.518, 6.5], [2.8224, 4.8885, 7.6522], [5.6448, -3.259, 6.5], [2.8224, -4.8885, 7.6522], [8.4672, 1.6295, 6.5], [5.6448, 0.0, 7.6522], [2.8254, 1.628, 11.7288], [4.2809, 0.7876, 13.9684], [2.843, 3.2881, 13.9904], [1.3963, 0.7825, 13.9902], [8.5089, 1.6662, 16.2418], [5.6432, 6.5191, 11.7418], [7.0764, 5.6915, 14.0217], [5.6414, 8.1816, 14.0224], [4.2025, 5.6893, 14.0225], [5.6337, -3.3131, 16.2413], [5.6465, -3.2605, 11.7337], [7.0932, -4.0719, 13.9963], [5.6539, -1.5953, 13.9878], [4.1913, -4.0694, 13.9879], [5.6327, 6.5252, 16.2443], [8.4694, 1.629, 11.7337], [9.8956, 0.7818, 13.9963], [8.4423, 3.2935, 13.9882], [7.0311, 0.79, 13.9879], [2.8398, 1.6193, 16.1938], [11.0345, 3.4064, 18.3817], [0.0003, -0.0047, 11.0953], [5.6455, 3.2549, 12.2472], [5.6377, 3.2679, 15.6341], [2.6788, 4.7787, 17.0288], [2.8267, 4.8907, 11.0952], [2.8263, -1.6279, 12.2471], [2.8112, -1.6277, 15.634], [0.0235, 0.1789, 17.0288], [2.8181, -4.8859, 11.0925], [8.4657, -1.6284, 12.2533], [8.4819, -1.6377, 15.6602], [5.648, -0.0019, 16.8919], [5.6459, -0.0006, 11.0621], [5.6446, -6.5179, 12.2118], [5.6427, -6.5169, 15.4546], [2.8671, -4.9141, 17.0164]]}}}}, "for reference, copper's adatom on (111), calculated alike": {"migration barrier, eV": {"r²SCAN": 0.05, "PBEsol": 0.05, "RPBE": 0.05}, "activation energy, with its formation, eV": {"r²SCAN": 0.94, "PBEsol": 0.99, "RPBE": 0.75}}, "doubts": ["Some of these results are doubtful; see the notes after them."], "notes_on_the_results": {"doubts": ["The search found other magnetic states, lower by up to 0.10 eV in r²SCAN and 0.03 eV in RPBE. Their energies are used, but their structures weren't relaxed again. r²SCAN tends to overstate metals' magnetism.", "In r²SCAN the Ca vacancy on (111) forms for under 0.15 eV, so in equilibrium this face wouldn't stay in this form."]}, "run_times": ["r²SCAN relaxation of the crystal, and its stresses in each functional, in the DFT code (6 atoms): 47 s on 16 vCPUs (AMD EPYC).", "r²SCAN relaxation of the clean face in the DFT code (15 atoms): 14 s on 16 vCPUs (AMD EPYC).", "r²SCAN relaxation, 3 runs (60 to 61 atoms): 7 to 12 s each on one H100.", "r²SCAN single point, with a search for lower electronic states, in the DFT code (60 atoms): 13 s on one H100.", "PBEsol single point, with a search for lower electronic states, in the DFT code (60 atoms): 14 s on one H100.", "RPBE single point, with a search for lower electronic states, in the DFT code (60 atoms): 17 s on one H100.", "r²SCAN vibrations in the DFT code, 2 runs (60 to 61 atoms): 27 to 44 s each on one H100.", "search for forms and paths on a learned potential, 2 runs (61 atoms): 167 to 244 s each on 16 vCPUs (AMD EPYC, Intel Xeon).", "r²SCAN single points on proposed structures in the DFT code, 2 runs (61 atoms): 9 to 18 s each on one H100.", "r²SCAN climbing-image elastic band in the DFT code (61 atoms): 47 s on one H100.", "r²SCAN single point, with a search for lower electronic states, in the DFT code, 2 runs (61 atoms): 99 to 844 s each on 16 vCPUs (AMD EPYC, Intel Xeon).", "PBEsol single point, with a search for lower electronic states, in the DFT code, 2 runs (61 atoms): 153 to 426 s each on 16 vCPUs (Intel Xeon).", "RPBE single point, with a search for lower electronic states, in the DFT code, 2 runs (61 atoms): 206 to 271 s each on 16 vCPUs (AMD EPYC, Intel Xeon).", "r²SCAN vibrations, for some of the atoms, in the DFT code, 2 runs (61 atoms): 53 to 58 s each on one H100."]}